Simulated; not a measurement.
{"formula": "BaAg3F6", "space_group": "Cmmm", "property": "orbital make-up of the electronic states", "method": {"name": "r²SCAN, with Löwdin's projections of the states", "program": "our DFT code", "known_error": "In our tests on 61 crystals, our DFT code and VASP agreed within 0.05 eV on a centre and 1 point on a share nine times in ten, but another choice of orbitals often changes a share by 10 to 60% of itself, and typically moves a centre by 0.1 eV, or by 0.3 for an early metal's d and 0.7 for a metal's p."}, "notes": ["Our DFT code projects the states on free atoms' orbitals, made orthogonal by Löwdin's method, and our own script averages over energy, so counts and shares are approximate.", "A shell's centre is the mean energy of the middle 80% of its filled states, over all its element's atoms, and its marks are the means around their 10% and 90% points. Its count includes its share of the bonds, so a formally empty shell has one too.", "What a shell has below the lowest energy that is counted, as in the 2s bands of N, O and F, is left out, so its count can be short.", "Energies are from the valence-band top, and states are counted down to −12 eV, or −17 for Ba 5p. A shell may have gaps between its marks, so its centre is a mean and needn't be a level. Weight in a distant band can pull a mark far out, and the centre too.", "The shares of the highest filled and the lowest empty state are means over any states that are degenerate with them. Those within 0.3 eV can differ, since a flatter band nearby can outweigh that state.", "The rest of the states lies in shells that aren't named, such as most elements' outer s, or in no orbital, as between the atoms. Most metals' empty p shells aren't projected on, so their neighbours' counts and shares take in part of that weight.", "The empty d shell of Ba is projected on for the shares, and not for the counts.", "The d shell of Ba is wide enough to take in part of the neighbours' states, so its weight in the filled states can be too high.", "These states are calculated without spin–orbit coupling, which would split Ba 5p.", "The remaining notes are on the crystal's structure and ground state.", "r²SCAN can choose the wrong magnetic order, or give one to a crystal that really has none."], "caution": "The crystal's structure or ground state is in some doubt; see the notes after the results.", "structure": {"cell": {"a": 7.766, "b": 11.432, "c": 4.081}, "sites": [["Ag", "2a", 0, 0, 0], ["Ag", "4f", 0.25, 0.25, 0.5], ["Ba", "2b", 0.5, 0, 0], ["F", "4j", 0, 0.3591, 0.5], ["F", "8p", 0.1991, 0.1242, 0]], "relaxed_in": "r²SCAN", "starting_structure": "a calculated one from the Alexandria database"}, "values": {"filled_shells": {"Ag 4d": {"electrons_per_atom": 9.7, "centre_eV": -1.92, "lower_mark_eV": -4.8, "upper_mark_eV": -0.5}, "Ba 5p": {"electrons_per_atom": 5.9, "centre_eV": -10.87, "lower_mark_eV": -11.0, "upper_mark_eV": -9.3}, "F 2p": {"electrons_per_atom": 5.7, "centre_eV": -3.94, "lower_mark_eV": -5.2, "upper_mark_eV": -2.1}}, "shares_within_0.3_eV_of_the_valence_band_top_percent": {"Ag 4d": 72, "F 2p": 25, "the rest": 2}, "shares_within_0.3_eV_of_the_conduction_band_bottom_percent": {"Ag 4d": 58, "F 2p": 40, "the rest": 2}, "shares_of_the_highest_filled_state_percent": {"Ag 4d": 70, "F 2p": 29, "the rest": 1}, "shares_of_the_lowest_empty_state_percent": {"Ag 4d": 59, "F 2p": 38, "the rest": 2}}, "ground_state": {"method": "r²SCAN", "program": "our DFT code", "energy_above_hull_meV_per_atom": 57, "magnetic_order": "antiferromagnetic"}, "notes_on_the_results": {"notes": ["The highest energy at which Ba 5p holds most of the states is −10.64 eV, and the next band begins 4.20 eV above that.", "The remaining notes are on the crystal's structure and ground state.", "Without a U, the gap in r²SCAN of a compound with moments on an open d shell can be several times too narrow."]}, "run_times": {"this_property": ["Our DFT code, r²SCAN single point with density of states, 2 runs (20 atoms, 100 k-points, 567-point k-mesh for the density of states, spin-polarised): 47 to 52 s each on 16 vCPUs (AMD EPYC).", "Of these, the runs added for the analysis of the shells (methods run: r²SCAN) used 13 vCPU-minutes.", "Of these, the runs added for the analysis of the band edges (methods run: r²SCAN) used 14 vCPU-minutes.", "A calculation may also rest on runs that weren't added for it."]}}